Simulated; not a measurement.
{"reaction": "Si(NEtMe)4 → Si(NHMe)(NEtMe)3 + C2H4", "what": "Loss of an alkene from NEtMe in tetrakis(ethylmethylamino)silane, in the gas", "ligands": {"NEtMe": "ethylmethylamido", "NHMe": "methylamido"}, "about": "Each species is calculated as one uncharged molecule in vacuum, in its lowest form found, whatever its form in a real solid, liquid or vapour. Molecules are chosen to fill series, and some have never been made.", "series": ["Loss of an alkene from NEtMe in M(NEtMe)4, in the gas", "Loss of an alkene from X in SiX4, in the gas", "Loss of an alkene from NEtMe in Si(NEtMe)Z3, in the gas"], "method": {"program": "The DFT code, in Gaussian basis sets, with all electrons and scalar relativity (X2C).", "structures": "Shapes, conformers and spins were searched with the learned potential OrbMol-v2. The lowest few of each spin were then relaxed in PBE0-D3(BJ), which also gave the harmonic vibrations. That used x2c-TZVPPall on C and H, and the energies' basis on other atoms.", "energies": "Single points on those structures, each with a search for lower electronic states, in x2c-TZVPPall (quadruple zeta from K on) with added diffuse functions, and with no counterpoise correction. Open shells are unrestricted, and so is a singlet where that lowers it. Each species has the spin that is lowest in ωB97M-V, which is the main method. ωB97M(2) is a double hybrid.", "thermal_terms": "An ideal gas at 1 bar, of rigid rotors with PBE0-D3(BJ)'s unscaled harmonic vibrations. The entropy of modes under about 100 cm⁻¹ is damped by Grimme's formula. Only one conformer counts, so entropies and free energies of floppy molecules are rough. All the methods share these terms, and the spin–orbit shift.", "charges_and_bond_orders": "Intrinsic charges and spin populations come from the DFT code's own form of intrinsic atomic orbitals, and bond orders are Wiberg–Mayer indices in similar orbitals.", "spin_orbit_coupling": "Only degenerate radicals' first-order lowering is counted, from their PBE0 orbitals, or for a free atom from the DFT code's built-in PBE atom."}, "check_against_measurements": "This kind of step is unchecked, as the check had no such case. On 16 measured enthalpies of reductive elimination (of H2, CH4, SiH4 or a halogen, mostly from groups 13 and 14), ωB97M-V is off by a mean of 11 kJ/mol (3.7%), and passes the marks that were set beforehand.", "check_of_the_search": "Of 139 random reactions that were searched again, with 2.5 times the effort and other random starts, 0 of 263 species and 2 of 32 saddles came out over 4 kJ/mol lower. The largest fall in a barrier was 41 kJ/mol (13%). The reaction enthalpies moved by a mean of 0.1 kJ/mol (0.04%). That leaves out 1 whose repeat hadn't ended.", "products_less_reactants": {"enthalpy_at_298_K_kJ_per_mol": {"ωB97M-V": 82.6, "PBE0-D3(BJ)": 94.7, "r²SCAN-D4": 85.1, "ωB97M(2)": 83.9}, "agreement": "The 4 values agree on its sign. They span 12 kJ/mol, or 15% of ωB97M-V's.", "no_value": {"CCSD(T)": "A run failed, or lacked memory."}, "its_parts_kJ_per_mol": {"ωB97M-V electronic energy": 93.2, "spin–orbit shift": 0.0, "PBE0-D3(BJ) zero-point energy": -14.4, "heating to 298 K": 3.9}, "PBE0-D3(BJ)_entropy_at_298_K_J_per_mol_K": 175, "ωB97M-V_Gibbs_energy_at_1_bar_kJ_per_mol": {"298 K": 30, "500 K": -6, "700 K": -42}, "D3(BJ)_dispersion's_part_of_PBE0's_value_kJ_per_mol": 19.0}, "barrier": {"path": "One step, in the reactant's spin, in which a hydrogen moves from the alkyl group's second carbon to the ligand's donor atom, whose bond to that group breaks. No other mechanism was searched, and one may be faster.", "search": "It's the lowest found in 48 tries with the learned potential OrbMol-v2, refined in PBE0-D3(BJ). Only the potential's own saddle, which lies close by, was followed downhill to both sides.", "check_against_measurements": "This kind of step is unchecked, as the check had no such case. A check on 9 measured activation energies (of β-hydride elimination from alkyls of B, Al and Ga, and of the decay of SiH4, Si2H6 and GeH4) missed its marks, as only 5 gave a saddle in PBE0. With ωB97M-V added for such saddles, 9 of the same cases give one, and ωB97M-V is off by a mean of 10 kJ/mol (6.3%), and most on Si2H6, whose saddle lies under its products. Its changes between like molecules are 83% off, and too few are clear for a verdict.", "from_the_separate_reactants_to_the_saddle_without_tunnelling": {"enthalpy_at_298_K_kJ_per_mol": {"ωB97M-V": 284.8, "PBE0-D3(BJ)": 282.3, "r²SCAN-D4": 277.3, "ωB97M(2)": 286.1}, "agreement": "The 4 values agree on its sign. They span 9 kJ/mol, or 3% of ωB97M-V's.", "no_value": {"CCSD(T)": "A run failed, or lacked memory."}, "its_parts_kJ_per_mol": {"ωB97M-V electronic energy": 298.0, "spin–orbit shift": 0.0, "PBE0-D3(BJ) zero-point energy": -12.2, "heating to 298 K": -0.9}, "PBE0-D3(BJ)_entropy_at_298_K_J_per_mol_K": -8, "ωB97M-V_Gibbs_energy_at_1_bar_kJ_per_mol": {"298 K": 287, "500 K": 288, "700 K": 290}, "D3(BJ)_dispersion's_part_of_PBE0's_value_kJ_per_mol": -3.0}, "saddle_in_PBE0-D3(BJ)": {"imaginary_wavenumber_cm⁻¹": 551, "breaking": [{"bond": "C–H", "length_Å": 1.794, "order": 0.24}, {"bond": "N–C", "length_Å": 1.574, "order": 0.82}], "forming": [{"bond": "N–H", "length_Å": 1.109, "order": 0.61}], "moving_hydrogen's_intrinsic_charge_e": 0.29, "centre's_intrinsic_charge_e": 1.48, "atoms_Å": "Si 0.000 0.000 0.000; C 3.616 0.803 -0.405; C 2.599 0.628 0.711; N 1.258 1.082 0.384; C 1.158 2.512 0.188; H 3.791 1.857 -0.628; H 3.272 0.330 -1.327; H 4.573 0.365 -0.113; H 2.541 -0.424 0.993; H 2.938 1.167 1.607; H 1.598 3.040 1.043; H 0.114 2.816 0.114; H 1.669 2.852 -0.719; C 0.788 -2.023 2.899; C -0.185 -2.128 1.736; N 0.320 -1.611 0.478; C 1.280 -2.469 -0.176; H 0.354 -2.454 3.804; H 1.033 -0.979 3.103; H 1.720 -2.554 2.696; H -1.101 -1.587 1.985; H -0.472 -3.177 1.589; H 2.179 -2.639 0.429; H 1.615 -2.035 -1.120; H 0.840 -3.450 -0.395; C 1.183 1.109 -3.366; C -0.115 1.190 -2.652; N -0.128 -0.137 -1.806; C -0.970 -1.163 -2.426; H 1.103 1.083 -4.450; H 0.886 -0.255 -2.239; H 1.914 1.853 -3.049; H -0.248 2.008 -1.942; H -1.010 1.141 -3.276; H -2.007 -0.835 -2.469; H -0.606 -1.322 -3.445; H -0.912 -2.097 -1.870; C -3.535 1.142 -0.591; C -2.749 0.121 0.214; N -1.454 0.597 0.658; C -1.502 1.432 1.835; H -4.510 0.744 -0.878; H -2.992 1.415 -1.498; H -3.704 2.054 -0.016; H -2.614 -0.788 -0.376; H -3.334 -0.184 1.093; H -2.029 2.376 1.652; H -2.016 0.920 2.659; H -0.493 1.672 2.167"}}, "rates": {"method": "Transition-state theory for this one path, with no tunnelling or recrossing. It's capped where the step or its reverse would outrun the collisions of hard spheres 5 Å across. It's the forward rate alone, in the high-pressure limit, so a small molecule at a reactor's pressure can be far slower, and a surface far faster. The rates aren't checked against measurements, and an error of 10 kJ/mol changes one 8-fold at 300 °C. The methods share their entropies, whose error can be tenfold too, and isn't in the spread.", "200 °C": {"log10_of_the_rate_per_s": {"ωB97M-V": -18.8, "PBE0-D3(BJ)": -18.6, "r²SCAN-D4": -18.0, "ωB97M(2)": -19.0}, "spread_across_methods_in_powers_of_ten": 1.0, "in_ωB97M-V": {"set_by": "the saddle", "ΔH_kJ_per_mol": 285, "log10_of_the_prefactor_of_exp(−ΔH/RT)_per_s": 12.6}}, "300 °C": {"log10_of_the_rate_per_s": {"ωB97M-V": -13.3, "PBE0-D3(BJ)": -13.0, "r²SCAN-D4": -12.6, "ωB97M(2)": -13.4}, "spread_across_methods_in_powers_of_ten": 0.8, "in_ωB97M-V": {"set_by": "the saddle", "ΔH_kJ_per_mol": 285, "log10_of_the_prefactor_of_exp(−ΔH/RT)_per_s": 12.7}}, "400 °C": {"log10_of_the_rate_per_s": {"ωB97M-V": -9.3, "PBE0-D3(BJ)": -9.1, "r²SCAN-D4": -8.7, "ωB97M(2)": -9.4}, "spread_across_methods_in_powers_of_ten": 0.7, "in_ωB97M-V": {"set_by": "the saddle", "ΔH_kJ_per_mol": 285, "log10_of_the_prefactor_of_exp(−ΔH/RT)_per_s": 12.8}}}, "species": [{"species": "Si(NEtMe)4", "name": "tetrakis(ethylmethylamino)silane", "formula": "C12H32N4Si", "spin": "singlet", "starts_relaxed": {"by the learned potential": 64, "by DFT, until clearly higher": 2}, "in_PBE0-D3(BJ)": {"bonds_to_the_centre": [{"ligand": "NEtMe", "count": 4, "distances_Å": {"Si–N": 1.722}, "bond_order": 0.81, "relaxed_force_constant_N_per_m": 411, "ligand's_intrinsic_charge_e": -0.37}], "angles_degrees": {"N–Si–N": [105, 111, 112, 113]}, "centre's_charge_e": {"intrinsic": 1.47, "Bader": 3.15}, "dipole_moment_D": 0.13, "highest_filled_level_eV": -5.83, "orbital_gap_eV": 5.61, "zero_point_energy_kJ_per_mol": 1172.4, "entropy_at_298_K_J_per_mol_K": 665, "strongest_harmonic_infrared_bands_[cm⁻¹,km/mol]": [[1042, 451], [1234, 172], [2976, 196], [2994, 247], [3121, 273]], "atoms_Å": "Si 0.000 0.000 0.000; C 3.568 0.760 -0.291; C 2.563 0.658 0.847; N 1.226 1.096 0.512; C 1.072 2.528 0.452; H 3.644 1.781 -0.671; H 3.271 0.114 -1.120; H 4.563 0.454 0.040; H 2.513 -0.376 1.191; H 2.921 1.249 1.702; H 1.352 2.992 1.407; H 0.033 2.784 0.246; H 1.689 2.995 -0.328; C 0.644 -1.891 3.062; C -0.278 -2.043 1.860; N 0.283 -1.585 0.608; C 1.258 -2.476 0.031; H 0.168 -2.276 3.966; H 0.889 -0.840 3.227; H 1.579 -2.437 2.923; H -1.203 -1.494 2.045; H -0.564 -3.098 1.752; H 2.144 -2.617 0.664; H 1.600 -2.085 -0.928; H 0.825 -3.470 -0.146; C 1.264 0.567 -3.686; C 0.257 0.911 -2.601; N -0.050 -0.187 -1.712; C -0.742 -1.285 -2.341; H 0.896 -0.217 -4.349; H 2.202 0.225 -3.245; H 1.475 1.444 -4.301; H 0.650 1.737 -2.007; H -0.666 1.283 -3.076; H -1.644 -0.949 -2.874; H -0.112 -1.811 -3.068; H -1.049 -2.012 -1.589; C -3.600 -0.603 0.291; C -2.716 0.560 -0.136; N -1.471 0.669 0.592; C -1.604 1.199 1.926; H -4.530 -0.615 -0.281; H -3.863 -0.541 1.349; H -3.087 -1.554 0.127; H -3.273 1.501 -0.021; H -2.487 0.467 -1.199; H -2.073 2.192 1.909; H -2.211 0.564 2.585; H -0.621 1.301 2.386"}}, {"species": "Si(NHMe)(NEtMe)3", "name": "tris(ethylmethylamino)(methylamino)silane", "formula": "C10H28N4Si", "spin": "singlet", "starts_relaxed": {"by the learned potential": 68, "by DFT, until clearly higher": 2}, "in_PBE0-D3(BJ)": {"bonds_to_the_centre": [{"ligand": "NHMe", "count": 1, "distances_Å": {"Si–N": 1.717}, "bond_order": 0.82, "relaxed_force_constant_N_per_m": 400, "ligand's_intrinsic_charge_e": -0.37}, {"ligand": "NEtMe", "count": 3, "distances_Å": {"Si–N": 1.722}, "bond_order": 0.81, "relaxed_force_constant_N_per_m": 410, "ligand's_intrinsic_charge_e": -0.37}], "angles_degrees": {"N–Si–N": [104, 105, 112]}, "centre's_charge_e": {"intrinsic": 1.48, "Bader": 3.15}, "dipole_moment_D": 0.4, "highest_filled_level_eV": -5.84, "orbital_gap_eV": 5.62, "zero_point_energy_kJ_per_mol": 1023.8, "entropy_at_298_K_J_per_mol_K": 621, "strongest_harmonic_infrared_bands_[cm⁻¹,km/mol]": [[1042, 314], [1233, 123], [2984, 340], [2995, 254], [3121, 262]], "atoms_Å": "Si 0.000 0.000 0.000; C 1.512 0.590 2.283; N 1.408 -0.029 0.982; H 0.550 0.525 2.793; H 1.792 1.651 2.248; H 2.243 0.073 2.911; H 2.295 -0.164 0.525; C -1.431 -2.150 2.540; C -1.927 -1.565 1.225; N -1.429 -0.239 0.931; C -2.045 0.809 1.705; H -1.719 -1.528 3.390; H -1.849 -3.146 2.704; H -0.342 -2.230 2.534; H -1.643 -2.230 0.407; H -3.026 -1.537 1.228; H -1.628 1.777 1.422; H -3.128 0.843 1.528; H -1.897 0.691 2.786; C -1.666 -1.869 -2.617; C -0.306 -1.202 -2.472; N 0.259 -1.263 -1.141; C 0.793 -2.554 -0.784; H -2.020 -1.806 -3.649; H -1.629 -2.926 -2.345; H -2.402 -1.382 -1.974; H -0.387 -0.153 -2.765; H 0.403 -1.663 -3.174; H 0.037 -3.352 -0.792; H 1.587 -2.854 -1.481; H 1.220 -2.517 0.218; C 1.456 2.255 -2.474; C 0.905 2.394 -1.061; N -0.214 1.528 -0.762; C -1.460 1.940 -1.357; H 1.824 1.241 -2.643; H 2.283 2.951 -2.637; H 0.694 2.467 -3.226; H 1.703 2.183 -0.345; H 0.601 3.436 -0.890; H -2.260 1.263 -1.054; H -1.434 1.947 -2.454; H -1.735 2.953 -1.032"}}, {"species": "C2H4", "name": "ethylene", "formula": "C2H4", "smiles": "C=C", "spin": "singlet"}], "run_times": ["search over shapes, conformers and spins, with the learned potential OrbMol-v2, 3 runs (6 to 49 atoms): 14 to 679 s each on 4 vCPUs (AMD EPYC).", "PBE0-D3(BJ) relaxations and vibrations, in the DFT code, 2 runs (43 to 49 atoms): 396 to 747 s each on 16 vCPUs (AMD EPYC).", "single points in four functionals, with PBE0's charges and bond orders, in the DFT code, 3 runs (43 to 49 atoms): 322 to 425 s each on 16 vCPUs (AMD EPYC).", "PBE0-D3(BJ) relaxations and vibrations, in the DFT code (6 atoms): 10 s on 4 vCPUs (AMD EPYC).", "single points in four functionals, with PBE0's charges and bond orders, in the DFT code (6 atoms): 17 s on 4 vCPUs (AMD EPYC).", "CCSD(T), not tried on CPUs once it had given no value on a GPU: 2 s on 4 vCPUs (AMD EPYC).", "CCSD(T) in a triple-zeta basis, and MP2 in a quadruple-zeta one, in the DFT code, 2 runs (43 to 49 atoms): 122 to 253 s each on one H200.", "CCSD(T) in a triple-zeta basis, and MP2 in a quadruple-zeta one, in the DFT code (6 atoms): 5 s on 4 vCPUs (AMD EPYC).", "search for the saddle point, with the learned potential OrbMol-v2 (49 atoms): 2,690 s on 4 vCPUs (AMD EPYC).", "PBE0-D3(BJ) saddle search and vibrations, in the DFT code (49 atoms): 447 s on 16 vCPUs (AMD EPYC)."]}